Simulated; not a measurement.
{"material": "amorphous In₀.₆Hf₀.₄O₁.₇ on GaN", "family": "amorphous insulators on GaN and silicon carbide", "design": {"channel": "GaN", "host": "In", "guest": "Hf", "share": 0.4, "nitrogen": 0}, "what": "one cell of amorphous In₀.₆Hf₀.₄O₁.₇", "formula": "Hf16In24O68", "method": "Quenched from the melt with the learned potential PET-MAD, which also gave the vibrations, and relaxed with its cell in r²SCAN (our DFT code). The gap with vibrations is from one snapshot, so its difference from the gap at rest is noisy. A gap is at Γ. It passes over one filled level for every 20 anions, and up to as many empty ones that are spread over fewer than ten atoms. The optical permittivity is from r²SCAN in VASP.", "check_against_measurements": {"summary": "Barriers for holes were compared with 18 photoemission values from three groups, mostly of simple oxides on GaN. A change of insulator within one group's values was 0.63 eV off, against 1.03 eV for predicting no change, but among the metal oxides alone it was hardly better than predicting no change. Barriers for electrons failed the same check (1.6 eV off, no better than no change), and oxynitrides, the interface's own dipole and the other properties are unchecked.", "properties": {"barrier for holes": {"bar": "missed, with an error in a change of 0.63 eV, where 0.5 was allowed and predicting no change gives 1.03", "least_change_taken_as_resolved": "0.65 eV"}}, "failed": {"barrier for electrons": "an error in a change of 1.63 eV, against a bar of 0.50 and 1.60 for predicting no change"}}, "known_limit": "Against 12 measured cases on GaN and SiC, ten of this method's conduction edges were within about 0.8 eV, as often high as low. MgO's was about 3 eV too low, and that of an oxide of Al and Ti 1.5 eV too high. So a change in the barrier for electrons between insulators was no better than predicting none.", "caveats": ["By our own rule, a cell is partly crystallised if its cations' strongest Bragg peak is over half a perfect crystal's. Glassy ones have 0.15 to 0.4 of it, and some lie between.", "The hybrid's gaps of these glasses can miss those of real films by about 2 eV either way. Silica's is 9.9 eV against a measured 8.9 (Afanas'ev and Stesmans, 2000), and MgO's barriers on GaN are 2.3 eV for holes and 0.1 for electrons, against a measured 1.2 and 2.8 (Supardan and colleagues, 2019)."], "quench_ps": 14.4, "partly_crystallised": false, "density_g_cm3": 7.688, "optical_permittivity_zz": 4.134, "gap_ev": {"r2scan": 2.375, "hse06": 3.365, "dielectric_dependent_pbe0": 4.026, "dielectric_dependent_pbe0_with_vibrations": 3.751}, "cations": {"Hf": {"anions_around": 6.375, "median_bond_angstrom": 2.109}, "In": {"anions_around": 5.417, "median_bond_angstrom": 2.156}}, "largest_force_left_ev_angstrom": 0.053, "structure_from_learned_potential": {"lattice_angstrom": [[11.286, 0.0, 0.0], [0.0, 11.286, 0.0], [0.0, 0.0, 11.286]], "sites_fractional": [["O", 0.7923, 0.8436, 0.119], ["O", 0.7566, 0.268, 0.3414], ["O", 0.7989, 0.1417, 0.0385], ["O", 0.1072, 0.1958, 0.4319], ["O", 0.509, 0.0873, 0.7295], ["O", 0.2692, 0.771, 0.4694], ["In", 0.6231, 0.4944, 0.0755], ["In", 0.9695, 0.5277, 0.5692], ["In", 0.9372, 0.8425, 0.7288], ["O", 0.4126, 0.9043, 0.0385], ["In", 0.2442, 0.6019, 0.8537], ["O", 0.4796, 0.3096, 0.6848], ["O", 0.3512, 0.6784, 0.7311], ["In", 0.1755, 0.1906, 0.0132], ["In", 0.5746, 0.8673, 0.1263], ["O", 0.0117, 0.7878, 0.2956], ["Hf", 0.1196, 0.9434, 0.2549], ["In", 0.396, 0.3762, 0.9474], ["O", 0.6653, 0.5059, 0.2642], ["O", 0.2253, 0.7992, 0.1943], ["Hf", 0.7463, 0.3488, 0.5261], ["Hf", 0.6545, 0.95, 0.8102], ["In", 0.9321, 0.1757, 0.3617], ["O", 0.0094, 0.1394, 0.9687], ["O", 0.7411, 0.7502, 0.3825], ["O", 0.054, 0.8816, 0.0808], ["Hf", 0.2371, 0.8845, 0.0253], ["O", 0.1832, 0.4231, 0.3604], ["O", 0.9156, 0.7525, 0.5621], ["O", 0.1977, 0.5637, 0.1503], ["Hf", 0.8047, 0.073, 0.6008], ["O", 0.1167, 0.8146, 0.669], ["O", 0.5943, 0.5567, 0.7592], ["O", 0.415, 0.5657, 0.3196], ["In", 0.4948, 0.3895, 0.316], ["O", 0.5868, 0.4132, 0.473], ["Hf", 0.9038, 0.2837, 0.0247], ["O", 0.9713, 0.5362, 0.2057], ["O", 0.2122, 0.0429, 0.1219], ["Hf", 0.0756, 0.7836, 0.4932], ["O", 0.2588, 0.197, 0.6275], ["O", 0.9699, 0.016, 0.6515], ["O", 0.4107, 0.5768, 0.95], ["In", 0.4973, 0.4995, 0.6136], ["In", 0.9089, 0.9951, 0.0412], ["Hf", 0.8025, 0.7396, 0.9631], ["Hf", 0.1149, 0.4118, 0.1983], ["O", 0.8833, 0.4337, 0.4301], ["O", 0.0941, 0.6107, 0.4683], ["O", 0.8451, 0.9069, 0.8819], ["In", 0.2713, 0.5876, 0.43], ["O", 0.5512, 0.6759, 0.1363], ["In", 0.4127, 0.0353, 0.8893], ["In", 0.0561, 0.3986, 0.8145], ["O", 0.4946, 0.8315, 0.3037], ["O", 0.317, 0.9853, 0.5811], ["O", 0.5523, 0.6683, 0.5271], ["O", 0.5769, 0.3186, 0.9409], ["O", 0.2493, 0.9536, 0.8567], ["O", 0.0843, 0.9512, 0.4342], ["O", 0.7271, 0.9041, 0.6493], ["O", 0.7811, 0.5361, 0.5996], ["In", 0.3748, 0.6131, 0.1363], ["Hf", 0.065, 0.6934, 0.1367], ["O", 0.7276, 0.575, 0.9537], ["O", 0.2401, 0.2842, 0.1646], ["O", 0.6448, 0.0222, 0.2002], ["O", 0.8006, 0.0226, 0.4198], ["O", 0.6308, 0.8151, 0.9407], ["In", 0.6395, 0.1135, 0.3627], ["O", 0.488, 0.8715, 0.7762], ["Hf", 0.7831, 0.5145, 0.7857], ["In", 0.583, 0.6664, 0.3379], ["O", 0.8767, 0.3728, 0.8755], ["O", 0.9632, 0.3006, 0.2119], ["In", 0.1324, 0.0671, 0.5725], ["O", 0.7576, 0.3625, 0.1055], ["O", 0.8805, 0.2218, 0.5438], ["O", 0.7985, 0.7074, 0.7785], ["O", 0.0759, 0.3618, 0.0121], ["In", 0.6286, 0.1788, 0.0862], ["O", 0.4927, 0.0426, 0.4511], ["O", 0.9572, 0.0315, 0.2353], ["Hf", 0.4326, 0.1575, 0.5821], ["O", 0.7209, 0.3546, 0.7082], ["In", 0.3332, 0.1674, 0.2653], ["O", 0.4547, 0.4315, 0.125], ["O", 0.2405, 0.4233, 0.8455], ["O", 0.7426, 0.1079, 0.7657], ["O", 0.3734, 0.2631, 0.4257], ["O", 0.9695, 0.5509, 0.756], ["In", 0.7272, 0.7231, 0.571], ["Hf", 0.3856, 0.9019, 0.4182], ["In", 0.8363, 0.8804, 0.2989], ["Hf", 0.2079, 0.3311, 0.5157], ["O", 0.0795, 0.3807, 0.6278], ["Hf", 0.8316, 0.4317, 0.2629], ["O", 0.1909, 0.7198, 0.9754], ["O", 0.5878, 0.0716, 0.9376], ["O", 0.3225, 0.4713, 0.5607], ["O", 0.3415, 0.1996, 0.9403], ["O", 0.9564, 0.6736, 0.0041], ["In", 0.5128, 0.6973, 0.8424], ["Hf", 0.612, 0.2358, 0.7824], ["O", 0.2828, 0.0058, 0.3274], ["In", 0.2998, 0.8509, 0.7046], ["O", 0.5159, 0.2182, 0.2354], ["O", 0.6479, 0.183, 0.5505]]}, "structure_after_r2scan": {"lattice_angstrom": [[11.189, -0.114, -0.034], [-0.114, 11.429, -0.153], [-0.034, -0.153, 11.319]], "sites_fractional": [["O", 0.7838, 0.8485, 0.122], ["O", 0.7572, 0.2646, 0.3407], ["O", 0.7981, 0.1443, 0.046], ["O", 0.1089, 0.1929, 0.4273], ["O", 0.5017, 0.0921, 0.7298], ["O", 0.2727, 0.772, 0.4725], ["In", 0.6274, 0.4943, 0.0748], ["In", 0.9775, 0.5243, 0.5735], ["In", 0.9356, 0.8493, 0.728], ["O", 0.4106, 0.901, 0.0345], ["In", 0.2369, 0.6012, 0.8525], ["O", 0.4809, 0.3116, 0.686], ["O", 0.3431, 0.6813, 0.7328], ["In", 0.1761, 0.1898, 0.016], ["In", 0.5713, 0.8658, 0.125], ["O", 0.0088, 0.7874, 0.2962], ["Hf", 0.1182, 0.9464, 0.2542], ["In", 0.3977, 0.3766, 0.9366], ["O", 0.666, 0.5057, 0.2655], ["O", 0.2215, 0.8061, 0.1954], ["Hf", 0.749, 0.346, 0.5287], ["Hf", 0.657, 0.9489, 0.8124], ["In", 0.932, 0.1791, 0.3595], ["O", 0.007, 0.1394, 0.9699], ["O", 0.7428, 0.7471, 0.3843], ["O", 0.0496, 0.8823, 0.0816], ["Hf", 0.2334, 0.8837, 0.0228], ["O", 0.1839, 0.4237, 0.3629], ["O", 0.9156, 0.7542, 0.5617], ["O", 0.1985, 0.5657, 0.153], ["Hf", 0.802, 0.0707, 0.5976], ["O", 0.1156, 0.8222, 0.666], ["O", 0.5989, 0.5609, 0.7574], ["O", 0.4146, 0.5632, 0.3183], ["In", 0.4974, 0.3933, 0.313], ["O", 0.5918, 0.4071, 0.4717], ["Hf", 0.9045, 0.2849, 0.0251], ["O", 0.9725, 0.5351, 0.2103], ["O", 0.2131, 0.0441, 0.1212], ["Hf", 0.0744, 0.783, 0.4911], ["O", 0.2576, 0.1985, 0.6254], ["O", 0.9679, 0.0189, 0.6505], ["O", 0.4075, 0.5775, 0.9451], ["In", 0.5032, 0.4932, 0.6128], ["In", 0.9064, 0.9988, 0.0467], ["Hf", 0.801, 0.7425, 0.9652], ["Hf", 0.1179, 0.4137, 0.1999], ["O", 0.8862, 0.4301, 0.4327], ["O", 0.0971, 0.6116, 0.4717], ["O", 0.8424, 0.9092, 0.8856], ["In", 0.277, 0.5889, 0.4372], ["O", 0.5541, 0.6751, 0.137], ["In", 0.4112, 0.0366, 0.8887], ["In", 0.0569, 0.3903, 0.8133], ["O", 0.4949, 0.8311, 0.3051], ["O", 0.3178, 0.9872, 0.5793], ["O", 0.555, 0.659, 0.5259], ["O", 0.579, 0.3174, 0.9375], ["O", 0.2477, 0.9502, 0.8564], ["O", 0.0871, 0.9482, 0.4341], ["O", 0.7317, 0.8994, 0.6524], ["O", 0.7884, 0.5346, 0.6037], ["In", 0.3778, 0.6075, 0.133], ["Hf", 0.0651, 0.6922, 0.1407], ["O", 0.728, 0.5768, 0.9532], ["O", 0.2382, 0.285, 0.169], ["O", 0.6293, 0.0279, 0.1938], ["O", 0.7916, 0.0194, 0.4181], ["O", 0.6285, 0.8125, 0.938], ["In", 0.6369, 0.115, 0.358], ["O", 0.4894, 0.8723, 0.7719], ["Hf", 0.7889, 0.516, 0.7887], ["In", 0.5815, 0.6684, 0.3368], ["O", 0.8775, 0.3731, 0.8774], ["O", 0.9637, 0.3034, 0.2119], ["In", 0.1312, 0.0681, 0.5701], ["O", 0.7589, 0.3647, 0.1058], ["O", 0.8806, 0.2178, 0.5425], ["O", 0.8107, 0.7058, 0.7835], ["O", 0.079, 0.3601, 0.0129], ["In", 0.6242, 0.1807, 0.0845], ["O", 0.493, 0.0437, 0.4493], ["O", 0.9554, 0.0319, 0.2385], ["Hf", 0.4314, 0.157, 0.5812], ["O", 0.724, 0.3564, 0.7091], ["In", 0.3317, 0.1694, 0.2649], ["O", 0.4553, 0.432, 0.1176], ["O", 0.2403, 0.4233, 0.8422], ["O", 0.7411, 0.107, 0.7629], ["O", 0.3738, 0.2628, 0.4272], ["O", 0.9815, 0.5474, 0.7613], ["In", 0.7297, 0.7161, 0.5712], ["Hf", 0.3822, 0.9055, 0.4139], ["In", 0.8354, 0.8773, 0.3018], ["Hf", 0.2104, 0.3297, 0.513], ["O", 0.0801, 0.3759, 0.6263], ["Hf", 0.8331, 0.432, 0.266], ["O", 0.1859, 0.7175, 0.9784], ["O", 0.5886, 0.0692, 0.9361], ["O", 0.3248, 0.4712, 0.5621], ["O", 0.341, 0.2005, 0.9396], ["O", 0.9492, 0.6724, 0.0143], ["In", 0.5084, 0.6976, 0.8378], ["Hf", 0.6141, 0.2357, 0.7791], ["O", 0.2825, 0.0096, 0.3261], ["In", 0.3012, 0.852, 0.6992], ["O", 0.5141, 0.2242, 0.2339], ["O", 0.6468, 0.1833, 0.5545]]}, "run_times": ["r²SCAN and HSE06 on the channel's crystal in our DFT code (4 atoms): 11 s on 16 vCPUs (Intel Xeon).", "melt, quench and vibrations of the glass with PET-MAD, 6 runs (108 atoms): 2,536 to 2,999 s each on 4 vCPUs (AMD EPYC).", "r²SCAN relaxation of the glass in our DFT code, 6 runs (108 atoms): 179 to 828 s each on 16 vCPUs (AMD EPYC, Intel Xeon).", "levels of the glass in our DFT code, once with HSE06 and twice with dielectric-dependent PBE0, 6 runs (108 atoms): 444 to 986 s each on 16 vCPUs (AMD EPYC, Intel Xeon).", "melt and quench of the insulator on the channel with PET-MAD, 10 runs (293 atoms): 1,024 to 2,036 s each on 16 vCPUs (AMD EPYC, Intel Xeon).", "r²SCAN relaxation of the stack in our DFT code, 10 runs (383 atoms): 410 to 1,141 s each on 16 vCPUs (AMD EPYC, Intel Xeon)."]}